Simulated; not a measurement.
{"formula": "SrMg11Ni", "space_group": "C2/m", "property": "optical response and colour of a metal", "method": {"name": "r²SCAN", "program": "dft", "known_error": "In our tests on 21 metals, its reflectance near 633 nm missed the measured one by 4 percentage points in the median, but by 19 to 28 in copper, TiN and AuAl₂, and in an earlier test by 38 in VN."}, "notes": ["The spectrum is that of independent particles, without local fields or spin–orbit coupling. The free electrons' damping isn't calculated, but taken as 0.1 eV. The transitions between bands are smeared by 0.1 eV, and their lifetimes, which would smooth peaks and dips, are left out.", "A reflectance is a flat surface's at normal incidence, and the colour is that of its mirror reflection in daylight. They and ε are means over polarisations. The film is free-standing and has that mean ε, and the sunlight is AM1.5G. The sphere is far smaller than the wavelength, and a value for a range is a mean over photon energy.", "The lowest plasmon is taken as the first energy at which ε₁ rises through zero with an ε₂ under 2, or under 5 if that zero is sharp. The strongest peak of energy loss can lie far higher. Over 8 eV ε₁ often grazes zero, so the plasmon can be many eV wide, and another zero could have counted. Its energy hasn't been tested against measurement."], "values": {"unscreened_plasma_energy_of_free_electrons_eV": 4.6, "least_unscreened_plasma_energy_over_polarisations_eV": 4.36, "polarisation_of_plasmon_and_onset": "in the direction in which the crystal conducts best", "lowest_plasmon_eV": 10.7, "interband_onset_eV": null, "reflectance_percent": {"450 nm": 77, "550 nm": 78, "633 nm": 77, "650 nm": 77}, "permittivity_at_633_nm": {"ε1": -20, "ε2": 17}, "interband_ε2": {"0.5 eV": 123, "0.75 eV": 63, "1 eV": 39, "1.25 eV": 34, "1.5 eV": 28, "2 eV": 16, "3 eV": 5.7, "5 eV": 1.4}, "plasmonic_quality_−ε1/ε2_at_633_nm": 1.2, "colour_CIELAB": {"L*": 91, "a*": -1, "b*": 0, "C*": 1}, "sunlight_absorbed_by_an_opaque_piece_percent": 21, "daylight_through_a_10_nm_film_percent": 24, "width_of_hyperbolic_range_eV": 0.0, "absorption_of_a_small_sphere_in_water_um2_per_um3": {"400 to 700 nm": 12, "700 to 1350 nm": 3.0}, "mean_interband_ε2_from_800_to_2500_nm": 50}, "structure": {"cell": {"a": 5.709, "b": 14.452, "c": 7.725, "beta": 109.89}, "sites": [["Sr", "2a", 0, 0, 0], ["Mg", "2c", 0, 0, 0.5], ["Mg", "4e", 0.25, 0.25, 0], ["Mg", "8j", 0.0953, 0.3955, 0.2315], ["Mg", "8j", 0.188, 0.1705, 0.3632], ["Ni", "2d", 0, 0.5, 0.5]], "relaxed_in": "r²SCAN", "starting_structure": "a calculated one from the Alexandria database"}, "ground_state": {"method": "r²SCAN", "program": "dft", "energy_above_hull_meV_per_atom": 44, "magnetic_order": "none"}, "notes_on_the_results": {"notes": ["The free electrons' plasma energy is 4.60 eV (4.9 at 17° from a, 4.5 at 37° from c and 4.4 along b). The plasmon is given for light polarised in the direction in which the crystal conducts best. With the transitions between bands, the lowest plasmon lies at 10.70 eV, where that polarisation's ε₁ rises through zero and ε₂, with the free electrons' part, is 0.19.", "For light polarised in the direction in which the crystal conducts best, the ε₂ of the transitions between bands is already over 1 at 0.3 eV, the lowest energy that is looked at, so no onset is given. A clear window, in which it stays under 1 just above the plasmon, is looked for only where the plasmon lies under 5 eV.", "At 633 nm, depending on the polarisation, the reflectance runs from 76 to 78%, a contrast of 2 points.", "The absorption of a small sphere of it in water has no strong, clear peak between 0.5 and 5 eV, but rises to 391 μm² per μm³ by 5 eV. The sphere's plasmon needs ε₁ near −3.5 and a small ε₂."]}, "run_times": {"this_property": ["r²SCAN single point with independent-particle optics (13 atoms, 240 k-points, 166 bands, k·p interpolation between the k-points): 61 s on 16 vCPUs (AMD EPYC)."]}}